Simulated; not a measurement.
{"series": "Knocking F, kicked with any ligands of its own, off Si(100)-(2×1), with one H on each dimer atom, along the normal, after a modification (2 in the cell, or 1.7 per nm²)", "what_changes": "the modifier, and with it the site", "about": "These values are gathered from the members' own records, and the series may have further members that aren't given here. A pair of members is compared in the methods that have both. The methods disagree on it if two put it in opposite orders, each by more than any stated margin, and it's otherwise too close to tell if one is within that margin. Signs are counted likewise. A percentage is null where the mean size is within the margin. Agreement between methods doesn't show that they're right.", "quantities": [{"quantity": "the least kick that takes it off, in eV", "methods_and_checks": ["Molecular dynamics in r²SCAN in VASP, on few k-points, with each threshold found to within 3%. Where surfaces are compared, each has one site, chosen for its few bonds to the host, and beside a foreign atom if any is. It needn't be the easiest site. A group's atoms all get the same velocity, and the threshold for a recoil of just one of them could be quite different. A sample was searched again in other functionals. Three thresholds in r²SCAN were checked against electron-beam damage. A threshold's largest part is the energy to free an atom, which was checked by 24 elements' cohesive energies, without zero-point or spin–orbit terms. In r²SCAN those are a mean of 0.36 eV (6%) off, and the differences between elements 0.51 eV (25%), of which 94% have the right sign. The three thresholds meet the marks that were set beforehand, but those differences miss theirs, of 20%, so a comparison between elemental solids is rough."], "members": [{"member": "H replaced by F: F from atom 53, with 1 bond to Si", "r²SCAN": 6.65}, {"member": "added HF: F from atom 75, with 1 bond to Si", "r²SCAN": 7.68}]}, {"quantity": "the frozen removal energy, in eV", "methods_and_checks": ["In VASP, on few k-points. The energy to take the kicked atoms far away with every atom frozen, theirs and the slab's, as single points on the r²SCAN structure. The slab and the free atoms are each neutral, and each the lowest that a few starting spins led to. The other methods start from r²SCAN's electronic states, and only rVV10 has long-range dispersion. Nothing relaxes, so it's more than a desorption energy. It can't be measured."], "members": [{"member": "H replaced by F: F from atom 53, with 1 bond to Si", "r²SCAN": 5.82, "r²SCAN+rVV10": 5.85, "PBEsol": 6.18, "RPBE": 5.59, "HSE06": 5.71}, {"member": "added HF: F from atom 75, with 1 bond to Si", "r²SCAN": 6.28, "r²SCAN+rVV10": 6.33, "PBEsol": 6.61, "RPBE": 5.98, "HSE06": 6.16}], "agreement": {"margin": 0.1, "all methods": {"on_each_member's_sign": {"agree": 2, "disagree": 0}, "on_each_pair's_order": {"agree": 1, "disagree": 0}}, "r²SCAN+rVV10 against r²SCAN": {"on_each_member's_sign": {"agree": 2, "disagree": 0}, "on_each_pair's_order": {"agree": 1, "disagree": 0}, "mean_difference": 0.04, "mean_absolute_difference_as_percent_of_the_mean_size": 0.7, "mean_absolute_difference_in_changes_between_members_as_percent_of_their_mean_size": 4.3}, "PBEsol against r²SCAN": {"on_each_member's_sign": {"agree": 2, "disagree": 0}, "on_each_pair's_order": {"agree": 1, "disagree": 0}, "mean_difference": 0.345, "mean_absolute_difference_as_percent_of_the_mean_size": 5.7, "mean_absolute_difference_in_changes_between_members_as_percent_of_their_mean_size": 6.5}, "RPBE against r²SCAN": {"on_each_member's_sign": {"agree": 2, "disagree": 0}, "on_each_pair's_order": {"agree": 1, "disagree": 0}, "mean_difference": -0.265, "mean_absolute_difference_as_percent_of_the_mean_size": 4.4, "mean_absolute_difference_in_changes_between_members_as_percent_of_their_mean_size": 15.2}, "HSE06 against r²SCAN": {"on_each_member's_sign": {"agree": 2, "disagree": 0}, "on_each_pair's_order": {"agree": 1, "disagree": 0}, "mean_difference": -0.115, "mean_absolute_difference_as_percent_of_the_mean_size": 1.9, "mean_absolute_difference_in_changes_between_members_as_percent_of_their_mean_size": 2.2}}}]}